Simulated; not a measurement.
{"formula": "C14H10N4S2", "space_group": "P2_1/c", "property": "spin–orbit splittings at the band edges", "method": {"name": "r²SCAN with spin–orbit coupling", "program": "dft", "known_error": "In our tests on 11 semiconductors with no atom heavier than tellurium, r²SCAN's split-off energies were typically 5% under the measured ones (in Carrier and Wei, arXiv:cond-mat/0403409), while its gaps are usually too narrow, and its spin splittings have had only one test against measurement (Sakano et al., arXiv:1205.3005)."}, "notes": ["The bands, and so the gap, were made self-consistent with spin–orbit coupling, with no atom moved.", "The crystal has an inversion, which with time reversal keeps every level twofold, so no band's spins are split.", "Coordinates of k are in the reciprocal axes of the conventional cell.", "The remaining notes are on the crystal's structure and ground state.", "In a crystal of molecules, the gap in r²SCAN+rVV10 was typically 35 to 45% narrower than by G₀W₀ in our tests."], "caution": "The crystal's structure or ground state is in some doubt; see the notes after the results.", "structure": {"cell": {"a": 3.833, "b": 6.985, "c": 23.717, "beta": 102.99}, "sites": [["C", "4e", 0.012, 0.029, 0.4715], ["C", "4e", 0.0436, 0.5361, 0.1287], ["C", "4e", 0.1131, 0.2103, 0.3867], ["C", "4e", 0.0999, 0.0661, 0.5802], ["C", "4e", 0.2666, 0.5387, 0.3601], ["C", "4e", 0.2867, 0.192, 0.7972], ["C", "4e", 0.3631, 0.61, 0.3122], ["H", "4e", 0.1227, 0.4879, 0.1732], ["H", "4e", 0.2186, 0.605, 0.3987], ["H", "4e", 0.2295, 0.2046, 0.5833], ["H", "4e", 0.2773, 0.3349, 0.7795], ["H", "4e", 0.42, 0.7436, 0.8027], ["N", "4e", 0.2159, 0.1553, 0.8502], ["N", "4e", 0.3754, 0.465, 0.2733], ["S", "4e", 0.1936, 0.2499, 0.4604]], "relaxed_in": "r²SCAN+rVV10", "starting_structure": "a measured one from the Crystallography Open Database"}, "values": {"r²SCAN_gap_without_the_coupling_eV": 2.25, "r²SCAN_gap_with_the_coupling_eV": 2.25, "valence_top_at": "zone-boundary point k = (0.5, 0, −1)", "conduction_bottom_at": "near k = (0, 0.46, 0)", "valence_spin_splitting_meV": 0, "valence_spin_splitting_coefficient_α_eV_Å": 0, "conduction_spin_splitting_meV": 0, "conduction_spin_splitting_coefficient_α_eV_Å": 0}, "ground_state": {"method": "r²SCAN+rVV10", "program": "dft", "energy_above_hull_meV_per_atom": 264, "magnetic_order": "none"}, "notes_on_the_results": {"notes": ["Without the coupling, neither edge is a threefold level that lies clear of the other bands, so no split-off energy is given.", "The remaining notes are on the crystal's structure and ground state.", "The crystal's relaxation moved far from the starting structure.", "Its volume ends 6% smaller and its cell's b ends 7% shorter than in the measured structure from which it began. The calculation leaves out thermal and zero-point expansion."]}, "run_times": {"this_property": ["r²SCAN single point, 2 runs (60 atoms): 4 s (18 k-points) and 8 s (64 k-points) on 16 vCPUs (AMD EPYC).", "r²SCAN single point with band energies, 5 runs (60 atoms, 18 k-points): from 7 s (bands at 30 k-points) to 46 s (bands at 61 k-points) on 16 vCPUs, summing to 90 s.", "r²SCAN+SOC single point with band energies (60 atoms, 18 k-points, with a search for the band edges over many further k-points): 31 s on 16 vCPUs (Intel Xeon).", "Together these used 35 vCPU-minutes."]}}